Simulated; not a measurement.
{"formula": "Ag3Sn", "space_group": "Pmmn", "property": "Seebeck coefficient against doping and temperature", "of": {"carriers": "holes"}, "method": {"name": "Boltzmann equation at a constant relaxation time, on HSE06's bands with spin–orbit coupling, as our own script fitted them to its levels and r²SCAN's", "program": "The DFT code and BoltzTraP2 26.3.1", "known_error": "In our tests on five undoped semimetals at 300 K, it had the wrong sign in two, and missed the measured coefficients by 8 to 79 μV/K, while it gave another, Fe₂VAl, a false gap of about 1 eV. In later tests with the DFT code on ScAs and WSi₂, whose bands overlap by over 1 eV, it had the right signs, and missed their small coefficients by up to 7 μV/K. Our only test on a doped crystal whose bands overlap by over 0.1 eV in r²SCAN was Cu₃SbSe₄, which is really a semiconductor, and there it missed measured coefficients by up to 370 μV/K."}, "notes": ["Each mass is that of one parabolic band with as many holes and the same conductivity or Seebeck coefficient. Those are of the holes alone, and count the undoped crystal's own among them. The Seebeck mass is null where no such band was found.", "The values without an axis are for grains of all orientations side by side.", "While one sign of carrier conducts, the coefficient depends on how the relaxation time changes with energy, and not on its length. The second set of values has scattering in proportion to the density of states, which in doped crystals missed measurements by more, nearly always falling short, and sometimes had the wrong sign. Among undoped semimetals it had the measured sign in CoSi, NbP, NbAs, TaAs and ScAs, but on r²SCAN's bands not in Fe₂VAl.", "Doping only moves the Fermi level in the static crystal's bands, which is crude at 10²¹ per cm³. Phonon drag and polarons are left out, and whether the crystal can be so doped or so heated isn't calculated.", "The remaining notes are on the crystal's structure and ground state.", "r²SCAN puts grey tin, the reference for Sn, about 0.1 eV per atom too far below white tin, the metal (against the real difference in Mehl et al., arXiv:2010.07168). So a metal's formation energy can be about 0.1 eV too high for each Sn atom, as our fit to measured intermetallics also finds, with a wide scatter. That changes its energy above the hull only where elemental Sn is a competing phase."], "caution": "Some of these results are doubtful; see the notes after them.", "structure": {"origin_choice": 2, "cell": {"a": 4.801, "b": 6.005, "c": 5.219}, "sites": [["Ag", "2a", 0.25, 0.25, 0.1731], ["Ag", "4e", 0.25, 0.0004, 0.6623], ["Sn", "2b", 0.25, 0.75, 0.1679]], "relaxed_in": "r²SCAN", "starting_structure": "a measured one from the Crystallography Open Database"}, "values": {"seebeck_coefficient_microvolt_per_K": null}, "ground_state": {"method": "r²SCAN", "program": "dft", "energy_above_hull_meV_per_atom": 19, "magnetic_order": "none"}, "notes_on_the_results": {"notes": ["The interpolation misses further points by about 34 meV, which is more than our check allows. So the figures are only a guide, and aren't counted as this crystal's values.", "The bands are r²SCAN's, corrected by a fit to HSE06's own levels at 66 k-points. Near the edges the fit misses a point that is left out of it by about 23 meV, on average.", "The bands have an overlap of 4.76 eV, against an overlap of 4.23 eV in r²SCAN with spin–orbit coupling. A narrow gap or an overlap can change much with the method, and these results with it.", "Within 0.3 eV of their top, the valence bands have maxima at a point near k = (0.12, 0.5, 0.29) (4 valleys), at a point near k = (0.06, 0.5, 0.49) (2 valleys, 0.01 eV lower) and at a point near k = (0, 0.3, 0.36) (4 valleys, 0.12 eV lower). Here k is in the reciprocal axes of the conventional cell. Valleys with a barrier of under 15 meV between them count as one.", "BoltzTraP2 interpolated the bands from 816 k-points that symmetry leaves distinct, and misses further points in and around the overlap by about 34 meV.", "If the real crystal has a gap, even HSE06 may leave it too narrow or closed, since the structure was relaxed without one, which can move the bonds that set it.", "The undoped crystal's own electrons and holes change the coefficient by 10 μV/K or more up to 10²¹ per cm³ at 300 K, up to 10²¹ at 600 K and up to 10²¹ at 900 K, and the second set's often at heavier doping and lower temperature too. Those values hang on the overlap, and on giving electrons and holes the same relaxation time.", "The undoped values hang on the overlap, and the coefficient above all on the assumption that electrons and holes have the same relaxation time. At 300, 600 and 900 K the two sets disagree even in its sign, so the bands alone don't settle it.", "The highest power factor is sought among the dopings of 10¹⁷ to 10²¹ per cm³ that give the coefficient the carriers' own sign, and leave the Fermi level within 0.5 eV of the overlap. At 600 and 900 K it is still rising at one of those limits. At 300, 600 and 900 K its coefficient is under 100 μV/K in size, so the carriers' own conduction of heat would leave a poor thermoelectric."]}, "run_times": {"this_property": ["r²SCAN+SOC single point with band energies, 13 runs (8 atoms, 360 k-points): from 14 s (bands at 12 k-points) to 27 s (bands at 86 k-points) on 16 vCPUs (AMD EPYC), summing to 5.0 min.", "Gaussian-process model of a hybrid's correction to the bands, 5 runs: 1 s each on 4 vCPUs (Intel Xeon), summing to 5 s.", "HSE06+SOC single point with band energies, 5 runs (8 atoms, 36 k-points, light settings): from 4.0 min (bands at 9 k-points) to 6.5 min (bands at 12 k-points) on 16 vCPUs (AMD EPYC), summing to 25 min.", "BoltzTraP2, band interpolation and Boltzmann transport (8 atoms, 20 bands, 816 irreducible k-points): 36 s on 4 vCPUs (Intel Xeon).", "BoltzTraP2, band interpolation and search for valleys (8 atoms, 20 bands, 816 irreducible k-points): 24 s on 4 vCPUs (Intel Xeon).", "Together these used 8.1 vCPU-hours."]}}